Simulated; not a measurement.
{"formula": "V6CuAl5", "space_group": "Immm", "property": "plasma frequency and Fermi velocity", "method": {"name": "r²SCAN", "program": "The DFT code and BoltzTraP2 26.3.1", "known_error": "In our tests on 28 metals, its plasma frequencies missed the measured ones by 13% in the median and were mostly too high, most of all in the magnets Fe and FeSn, at 1.7 and 2.6 times the measured."}, "notes": ["BoltzTraP2 interpolated the bands from 218 irreducible k-points. The sums over the Fermi surface are at 300 K, without spin–orbit coupling. The plasma frequency is Drude's, unscreened. All electrons are taken to have one mean free path λ, which isn't calculated. Correlations that make electrons heavier are left out.", "These are the figures of the magnetic order that is given, and can change much with that order.", "The remaining notes are on the crystal's structure and ground state.", "r²SCAN can give a metal moments that are too large, or that the real one lacks, and can choose the wrong order.", "r²SCAN's large moments on V made several metals' volumes over 5% too large in our tests."], "structure": {"cell": {"a": 4.026, "b": 8.125, "c": 10.488}, "sites": [["V", "4g", 0, 0.2667, 0], ["V", "8l", 0, 0.2433, 0.3319], ["Cu", "2b", 0, 0.5, 0.5], ["Al", "2c", 0.5, 0.5, 0], ["Al", "4i", 0, 0, 0.1475], ["Al", "4j", 0.5, 0, 0.3238]], "relaxed_in": "r²SCAN", "starting_structure": "a calculated one from the Alexandria database"}, "values": {"plasma_frequency_eV": 2.87, "rms_fermi_velocity_1e5_m_per_s": 4.12, "resistivity_times_mean_free_path_1e-16_ohm_m2": 26.1, "lowest_plasma_frequency_eV": 2.46, "highest_plasma_frequency_eV": 3.46, "resistivity_times_mean_free_path_along_best_axis_1e-16_ohm_m2": 19.0, "resistivity_times_mean_free_path_along_worst_axis_1e-16_ohm_m2": 35.5}, "ground_state": {"method": "r²SCAN", "program": "dft", "energy_above_hull_meV_per_atom": 0, "magnetic_order": "antiferromagnetic"}, "notes_on_the_results": {"notes": ["The plasma frequency is 3.46 eV along a, 2.60 along b and 2.46 along c, with a root mean square of 2.87. On their own k-mesh, these sums have 0.27 states per eV and atom at the Fermi level.", "The resistivity times λ is 19.0 × 10⁻¹⁶ Ω m² along a, 29.2 along b and 35.5 along c, with a harmonic mean of 26.1."]}, "run_times": {"this_property": ["r²SCAN single point with band energies, 3 runs (12 atoms, 576 k-points, spin-polarised): from 32 s (bands at 78 k-points) to 48 s (bands at 320 k-points) on 16 vCPUs (AMD EPYC), summing to 2.1 min.", "BoltzTraP2, band interpolation and Boltzmann transport, 2 runs (12 atoms, 8 bands): 6 s (78 irreducible k-points) and 7 s (218 irreducible k-points) on 4 vCPUs (AMD EPYC).", "Together these used 35 vCPU-minutes."]}}